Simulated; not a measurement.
{"formula": "Na3ReCl7", "space_group": "Cm", "property": "band gap", "method": {"name": "HSE06, without phonons or spin–orbit coupling", "program": "dft", "known_error": "In our one test on a magnet of a 4d or 5d metal HSE06's gap was about 2 eV wider than the measured one, and in 44 magnetic insulators of 3d metals it missed by 0.7 eV on average."}, "notes": ["Whether the gap is direct is judged in the zone of the magnetic cell, which is twice as large as the crystal's primitive cell and folds its bands.", "Excitations within a partly filled d shell can absorb light far below this gap.", "Spin–orbit coupling, which is left out, may change this gap.", "The remaining notes are on the crystal's structure and ground state.", "The magnetic orders were compared without spin–orbit coupling, which is strong on Re, and can change which is lowest.", "r²SCAN+rVV10 can choose the wrong magnetic order, or give one to a crystal that really has none."], "values": {"band_gap_eV": 3.18, "gap_type": "indirect, but nearly direct", "least_direct_gap_eV": 3.21, "band_gap_with_spin_orbit_eV": null}, "structure": {"cell": {"a": 10.729, "b": 8.537, "c": 6.608, "beta": 94.6}, "sites": [["Na", "2a", 0, 0, 0], ["Na", "4b", 0.1732, 0.2677, 0.4726], ["Re", "2a", 0.6595, 0, 0.9709], ["Cl", "2a", 0.0753, 0, 0.3883], ["Cl", "2a", 0.5344, 0, 0.2478], ["Cl", "2a", 0.7939, 0, 0.6953], ["Cl", "4b", 0.0332, 0.3041, 0.8037], ["Cl", "4b", 0.29, 0.3037, 0.1233]], "relaxed_in": "r²SCAN+rVV10", "starting_structure": "a calculated one from the Alexandria database"}, "ground_state": {"method": "r²SCAN+rVV10", "program": "dft", "energy_above_hull_meV_per_atom": 79, "band_gap_eV": 2.08, "band_gap_with_spin_orbit_eV": 1.83, "magnetic_order": "antiferromagnetic"}, "notes_on_the_results": {"notes": ["HSE06 with spin–orbit coupling isn't set up here for magnets. The change that the coupling makes in r²SCAN+rVV10 would leave a gap of 2.93 eV, but what it does to this partly filled shell there needn't hold in HSE06."]}, "run_times": {"this_property": ["HSE06 single point with band energies (22 atoms, 16 k-points, bands at 5 k-points, spin-polarised): 1.7 min on 32 vCPUs (Intel Xeon)."]}}